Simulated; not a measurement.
{"formula": "Na3Mo(PO4)2", "space_group": "P-3m1", "property": "altermagnetism and spin splitting", "method": {"name": "r²SCAN+U (U = 2.7 eV on Mo)", "program": "our DFT code", "known_error": "Its classing of a given order agreed with a second analysis for all 137 antiferromagnets in our tests, so it is as sure as the calculated order and structure."}, "notes": ["These values belong to the calculated collinear order, which may well not be the real one, and another order would have others.", "The remaining notes are on the crystal's structure and ground state.", "In r²SCAN+U, our DFT code puts Mo₂O₃, of which our lists have no measured sample, 0.2 eV per Mo below a mixture of Mo and MoO₂, with the metal at its fitted energy. VASP, whose U acts on other orbitals, puts it 0.1 eV above. So the energy of a reaction in which trivalent Mo changes its valence is unsure by a few tenths of an eV per Mo, which can bear on the energy above the hull.", "The gap in r²SCAN+U may be too narrow, but a U on Mo or W can also open a gap in a crystal that is really a metal.", "r²SCAN+U can choose the wrong magnetic order, or give one to a crystal that really has none."], "caution": "The crystal's structure or ground state is in some doubt; see the notes after the results.", "structure": {"cell": {"a": 5.357, "c": 6.764}, "sites": [["Na", "1a", 0, 0, 0], ["Na", "2d", "1/3", "2/3", 0.3138], ["Mo", "1b", 0, 0, 0.5], ["P", "2d", "1/3", "2/3", 0.7766], ["O", "2d", "1/3", "2/3", 0.9966], ["O", "6i", 0.1779, 0.8221, 0.6917]], "relaxed_in": "r²SCAN+U (U = 2.7 eV on Mo)", "starting_structure": "a calculated one from the Alexandria database"}, "values": {"is_altermagnet": false, "largest_spin_moment_within_a_sphere_μB": 1.74}, "ground_state": {"method": "r²SCAN+U", "program": "our DFT code", "energy_above_hull_meV_per_atom": 24, "magnetic_order": "antiferromagnetic"}, "notes_on_the_results": {"notes": ["In the calculated order, spins are opposed in 2/3 of the Mo–Mo pairs at 5.36 Å and in none at 6.76 Å. The real crystal's pattern can be another.", "It isn't an altermagnet, since a translation takes one spin's atoms to the other's, which makes the two spins' bands the same at every k-point. None of the orders that were searched is one.", "The remaining notes are on the crystal's structure and ground state.", "A non-collinear magnetic order, of which none was calculated, is likely to be lower."]}}